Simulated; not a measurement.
{"formula": "CuAlS2", "space_group": "P-4m2", "property": "point defect", "of": {"defect": "Ni on Cu's site"}, "method": {"name": "DD-RSH-CAM supercell at one k-point, with the atoms held where r²SCAN left them after a search in PBEsol, and corrected for its size", "program": "VASP 6.6.1, with our DFT code for the band gap and the permittivities, and pydefect 0.10.1 for the correction", "known_error": "Only four levels of V to Ni in semiconductors were checked, which were 0.5 eV from measured ones on average and up to 1.2."}, "notes": ["Charges from +3 to −1 were calculated, in a supercell of 48 atoms whose images lie 9.9 Å apart. There, at one mean-value k-point, away from Γ, VASP relaxed 22 defect structures with PBEsol, and then, with r²SCAN, the best at each charge that the defect held. A relaxation stops, often at its first step in the second functional, once it is predicted to gain under 4 meV more in the first or 8 meV in the second, and that gain is counted. One that runs out of steps may have up to 50 meV left. The size correction (after Kumagai and Oba) uses a static permittivity of 7.7 to 8.2 by axis.", "Where Ni has a partly filled d or f shell, its levels are less sure, since its structures and spins come from semilocal functionals, and a hybrid too can misplace such a shell.", "The remaining notes are on the crystal's structure and ground state.", "r²SCAN puts Cu's and Ag's filled d levels too high, so such a compound's gap is typically 0.6 to 1.1 eV too narrow, and can close."], "caution": "Some of these results are doubtful; see the notes after them.", "structure": {"cell": {"a": 3.709, "c": 5.326}, "sites": [["Cu", "1a", 0, 0, 0], ["Al", "1c", 0.5, 0.5, 0.5], ["S", "2g", 0, 0.5, 0.2529]], "relaxed_in": "r²SCAN", "starting_structure": "a calculated one from the Open Quantum Materials Database"}, "values": {"host_band_gap_eV": 3.51, "stable_charges": null, "transition_levels": [{"charges": "+1/0", "above_valence_band_eV": null, "below_conduction_band_eV": null}]}, "ground_state": {"method": "r²SCAN", "program": "our DFT code", "energy_above_hull_meV_per_atom": 13, "magnetic_order": "none"}, "notes_on_the_results": {"notes": ["VASP then ran DD-RSH-CAM on four of the defect's structures and on the perfect cell, with the atoms held. Those are the states that were stable in r²SCAN or might become so, with any other spin that lay lowest in PBEsol but that neither of the two could hold, and the hybrid hasn't tested any other charge. The valence-band top is the perfect cell's highest level, moved by r²SCAN's step from its k-point to the true top, and the gap of 3.5 eV is DD-RSH-CAM's by our DFT code. DD-RSH-CAM's share of exact exchange falls from 100% at short range to 17% at long range, which is the inverse of the crystal's electronic permittivity, and is half way between at 0.4 Å. In our tests DD-RSH-CAM gives Cu₂O its measured gap, but makes those of CuCl, CuBr and CuI 0.5 to 0.8 eV too wide.", "A charge of +3 isn't counted, since its last carriers may belong to the host, and stay near the defect only in so small a cell. But it may be a real state of the defect.", "As the Fermi level rises through the gap, the defect's charge seems to go from +3 to +1, then 0. (+3/+1) isn't settled: at a charge of +2, a further electron may well be held like the one before it, but this method can't show by how much. Whatever that state's energy, the charges +3 and +1 cross 0.41 eV above the valence-band top and 3.09 eV below the conduction-band bottom. The charge of +1 may not be stable at all, since the state at a charge of +2 may lie lower. (+1/0) isn't settled, and came out 1.98 eV above the valence-band top and 1.53 eV below the conduction-band bottom. No negative state was found to be stable in the gap.", "Counting from the valence-band top, the study from r²SCAN's energies, in HSE06's gap of 2.8 eV, has (+1/0) at 0.82 eV; (0/−1) at 2.14 eV. That puts (+1/0) 1.93 eV and (0/−1) 0.61 eV below HSE06's conduction-band bottom.", "At a charge of +1, with two unpaired electrons and 95% of the atoms' spin on one Ni, it has 4 S at 2.28 Å, where Cu had 4 S at 2.29 Å. At a charge of 0, with one unpaired electron and 98% of the atoms' spin on one Ni, it has 4 S at 2.25 to 2.29 Å, where Cu had 4 S at 2.29 Å. At a charge of +3, with four unpaired electrons and 92% of the atoms' spin on one Ni and two Cu, it has 4 S at 2.25 Å, where Cu had 4 S at 2.29 Å.", "At a charge of +3, DD-RSH-CAM leaves a force of 0.9 eV/Å, net of any in the perfect cell, on an atom, so that state might gain up to some tenths of an eV by relaxing.", "No charge more positive than +3 was calculated, though it may reach one, so a level may be missing. Only the nearest neighbours are listed, so longer bonds may be left out.", "The remaining notes are on the crystal's structure and ground state.", "The crystal lies 13 meV per atom above another structure of this formula, a measured one (COD 9009930) in space group I-42d."]}, "run_times": {"this_property": ["Our DFT code, r²SCAN DFPT permittivity and Born charges with their ground state (4 atoms, 192 k-points, further k-points of its own for the field's response): 20 s on 4 vCPUs (AMD EPYC).", "Our DFT code, RPA@r²SCAN dielectric matrix at one q-point with its ground state (4 atoms, 8 k-points, 658 empty bands, 150 eV screening cutoff): 7 s on 4 vCPUs (AMD EPYC).", "Our DFT code, DD-RSH-CAM single point (4 atoms, 108 k-points): 7 s on 16 vCPUs (AMD EPYC).", "Our DFT code, DD-RSH-CAM's screened stand-in single point with band energies (4 atoms, 108 k-points, bands at 1 k-point): 15 s on 16 vCPUs (AMD EPYC).", "Our DFT code, r²SCAN single point (4 atoms, 108 k-points): 5 s on 4 vCPUs (AMD EPYC).", "Our DFT code, HSE06 single point with band energies (4 atoms, 108 k-points, bands at 1 k-point): 11 s on 16 vCPUs (AMD EPYC).", "Our DFT code, r²SCAN single point with band energies (4 atoms, 256 k-points, bands at 4 k-points): 6 s on 4 vCPUs (AMD EPYC).", "Our DFT code, r²SCAN DFPT Γ-point phonons, permittivity and Born charges with their ground state (4 atoms, 192 k-points, further k-points of its own for the field's response): 41 s on 4 vCPUs (AMD EPYC).", "pydefect, finite-size charge corrections, 26 runs: 1 to 3 s each on 4 vCPUs, summing to 51 s.", "Its runs, timed or not, include those on the perfect crystal, and the semilocal search for the defect's structures."]}}